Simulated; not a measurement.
{"formula": "Ba2ScV3O11", "space_group": "P2_1/c", "property": "relaxed structure and formation energy", "method": {"name": "r²SCAN", "program": "dft", "known_error": "On oxides and halides in our tests, it missed measured formation enthalpies by 0.07 eV per atom and volumes by 1% on average. Its competing phases and elements may have used any of our builds. Put on one zero, their energies agreed within 0.13 meV per atom in nine of ten, but about one magnetic run in fifty ended in another state."}, "notes": ["The hull is built from a list of measured and predicted phases of these elements, in the same method. Most of those were relaxed by a learned potential and then loosely by DFT, which in a few left the potential's cell as it was.", "In our tests the cohesive energies of 22 transition metals missed by 0.4 eV per atom on average, and a compound carries its elements' errors in proportion.", "A label such as Ba1 counts that element's sites, in the structure's order.", "The formation energy is relative to bcc Ba, hcp Sc (ferromagnetic in r²SCAN, unlike the real metal; the moments lower that metal by about 40 meV per Sc atom), bcc V and O₂ molecules.", "Our list of phases has no other structure of this formula, so none was compared.", "The relaxed crystal is itself among the listed phases, one from the Materials Project.", "In our tests on thirteen oxides of pentavalent V, the gap in r²SCAN was from 13% narrower than the measured one to 30% wider, and more often wider."], "caution": "Some of these results are doubtful; see the notes after them.", "structure": {"cell": {"a": 12.024, "b": 7.664, "c": 11.356, "beta": 103.1}, "sites": [["Ba", "4e", 0.0559, 0.2435, 0.3897], ["Ba", "4e", 0.2745, 0.7322, 0.9431], ["Sc", "4e", 0.4977, 0.541, 0.7635], ["V", "4e", 0.1868, 0.0134, 0.1699], ["V", "4e", 0.1936, 0.0257, 0.6725], ["V", "4e", 0.4061, 0.2504, 0.9552], ["O", "4e", 0.1119, 0.5656, 0.7652], ["O", "4e", 0.1197, 0.5599, 0.0429], ["O", "4e", 0.123, 0.559, 0.5335], ["O", "4e", 0.1346, 0.5495, 0.2812], ["O", "4e", 0.1674, 0.2551, 0.6624], ["O", "4e", 0.2842, 0.138, 0.4303], ["O", "4e", 0.3237, 0.565, 0.7073], ["O", "4e", 0.3338, 0.5348, 0.1966], ["O", "4e", 0.3796, 0.0426, 0.9732], ["O", "4e", 0.4722, 0.2274, 0.3293], ["O", "4e", 0.5015, 0.1694, 0.5864]], "relaxed_in": "r²SCAN", "before_relaxation": {"source": "a calculated one from the Materials Project", "space_group": "P2_1/c", "cell": {"a": 12.206, "b": 7.745, "c": 11.501, "beta": 103.46}, "sites": [["Ba", "4e", 0.0565, 0.2481, 0.39], ["Ba", "4e", 0.2746, 0.7301, 0.9438], ["Sc", "4e", 0.4983, 0.5062, 0.7573], ["V", "4e", 0.1879, 0.0194, 0.1736], ["V", "4e", 0.1911, 0.019, 0.6725], ["V", "4e", 0.4055, 0.2475, 0.9745], ["O", "4e", 0.1111, 0.5609, 0.7681], ["O", "4e", 0.116, 0.5648, 0.0406], ["O", "4e", 0.1262, 0.5566, 0.5356], ["O", "4e", 0.131, 0.5602, 0.2801], ["O", "4e", 0.1659, 0.2496, 0.6672], ["O", "4e", 0.284, 0.1366, 0.4455], ["O", "4e", 0.3271, 0.551, 0.7164], ["O", "4e", 0.3314, 0.5453, 0.1993], ["O", "4e", 0.3773, 0.0349, 0.9714], ["O", "4e", 0.4841, 0.2096, 0.3623], ["O", "4e", 0.4882, 0.202, 0.6223]]}}, "values": {"formation_energy_eV_per_atom": -3.068, "energy_above_hull_meV_per_atom": 12, "cohesive_energy_eV_per_atom": 6.21, "band_gap_eV": 3.58, "gap_is_direct": false, "least_direct_gap_eV": 3.6, "density_g_per_cm3": 4.23, "volume_Å3_per_atom": 14.99, "magnetic_order": "none", "dimensions_of_bonding": 3, "is_polar": false, "nearest_neighbours_Å": {"V–O": 1.65, "Sc–O": 1.97, "Ba–O": 2.68}, "neighbours": {"Ba1": "11 O at 2.77 to 3.17 Å", "Ba2": "10 O at 2.68 to 3.31 Å [2 more O at 3.52 to 3.53 Å]", "Sc": "5 O at 1.97 to 2.23 Å [ScO₅ square pyramid]", "V1, V2 and V3": "4 O at 1.65 to 1.79 Å [VO₄ tetrahedron, angles 105 to 118°]", "O1, O2, O3 and O4": "1 V at 1.66 to 1.67 Å and 3 Ba at 2.73 to 3.04 Å", "O5": "2 V at 1.78 and 1.79 Å (163° apart) and 2 Ba at 3.08 and 3.17 Å", "O6": "1 V at 1.67 Å and 2 Ba at 2.80 and 2.85 Å", "O7": "1 V at 1.71 Å, 1 Sc at 2.05 Å (V–O–Sc 154°) and 2 Ba at 3.14 and 3.31 Å", "O8": "1 V at 1.71 Å, 1 Sc at 2.06 Å (V–O–Sc 148°) and 1 Ba at 3.19 Å", "O9": "1 V at 1.65 Å and 1 Ba at 2.68 Å", "O10": "1 V at 1.79 Å and 2 Sc at 2.14 and 2.23 Å", "O11": "1 V at 1.77 Å, 1 Sc at 1.97 Å (V–O–Sc 141°) and 1 Ba at 2.83 Å"}, "shortest_distances_of_other_pairs_Å": {"Sc–V": 3.37, "Ba–V": 3.51, "V–V": 3.53, "Sc–Sc": 3.85, "Ba–Sc": 4.0}, "lowest_mixture_of_other_formulas": [{"formula": "Ba2V2O7", "space_group": "P-1", "share_of_atoms": 0.647, "formation_energy_eV_per_atom": -3.049, "structure_is_from": "the Materials Project"}, {"formula": "ScVO4", "space_group": "I4_1/amd", "share_of_atoms": 0.353, "formation_energy_eV_per_atom": -3.138, "structure_is_from": "the Materials Project"}], "energy_above_that_mixture_meV_per_atom": 12}, "notes_on_the_results": {"notes": ["DFT reaches this structure both by itself and after a learned potential has taken the relaxation's first steps. No distortion of lower symmetry was looked for, except any that an order of spins or orbitals brings, so the crystal may be unstable against one.", "The crystal's relaxation moved far from the starting structure.", "Through its 11 O, Ba1 shares a face with 1 Ba, edges with 7 Ba and 6 V, and corners with 2 Ba and 1 V. Through its 10 O, Ba2 shares a face with 1 Ba, edges with 3 Ba, 1 Sc and 3 V, and corners with 2 Ba, 2 Sc and 4 V. Through its 5 O, Sc shares an edge with 1 Ba, and corners with 2 Ba, 2 Sc (Sc–O–Sc 123°) and 5 V. Through its 4 O, V1 shares edges with 5 Ba, and corners with 1 Sc and 1 V (V–O–V 163°). Through its 4 O, V2 shares edges with 4 Ba, and corners with 1 Ba, 1 Sc and 1 V (V–O–V 163°). Through its 4 O, V3 shares corners with 4 Ba and 3 Sc.", "No moments survive from a start with parallel spins.", "The band gap is indirect, from the zone-boundary point k = (0.5, 0.5, 0) to a point near k = (0, 0.36, 0). At their nearest, the two edges' k-points lie 0.29 Å⁻¹ apart. The least direct gap lies at a point near k = (0.5, 0.46, −0.01). Here k is in the reciprocal axes of the conventional cell."]}, "run_times": {"relaxation_and_ground_state": ["The learned potential PET-OMat, first guess at the structure, which DFT may not use (68 atoms): 21 s on 4 vCPUs (AMD EPYC).", "r²SCAN single point, 2 runs (68 atoms): 31 s (36 k-points) and 36 s (12 k-points, spin-polarised) on 16 vCPUs (AMD EPYC).", "r²SCAN single point (68 atoms, 12 k-points, spin-polarised): 4 s on one H100 GPU.", "r²SCAN relaxation (68 atoms, 12 k-points, 8 steps): 5 s on one H100 GPU.", "r²SCAN relaxation (68 atoms, 8 k-points, 7 steps): 26 s on 16 vCPUs (AMD EPYC).", "r²SCAN single point with band energies, 3 runs (68 atoms, 12 k-points): from 15 s (bands at 8 k-points) to 57 s (bands at 58 k-points) on 16 vCPUs (AMD EPYC), summing to 96 s.", "r²SCAN single point with band energies (68 atoms, 12 k-points, bands at 26 k-points): 1.8 min on 4 vCPUs (Intel Xeon Platinum 8488C).", "Together these used 59 vCPU-minutes and 9 s of an H100."]}}